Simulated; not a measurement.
{"formula": "LaBO3", "space_group": "Pnma", "property": "lattice thermal conductivity", "of": {"temperature_K": 300}, "method": {"name": "the phonons' Boltzmann equation with three-phonon, four-phonon and isotope scattering, and wave-like tunnelling between branches, on forces from r²SCAN", "program": "The DFT code, phono3py 4.13 and FourPhonon 1.3, with our own scripts for the force constants", "known_error": "In our test of r²SCAN near 300 K on 44 crystals that are bonded in three dimensions, it lay typically 13% above single crystals' measured values and 50% above polycrystals', and one in ten was off by a factor of 2."}, "notes": ["The conductivity is a mean over directions, for the perfect lattice as it is at 0 K, whether or not that survives to this temperature.", "The force constants were fitted to the forces in 70 randomly displaced supercells, with Born charges found by perturbation theory with r²SCAN.", "The strongest bonds set the cubic forces' share, which says little of a loosely held atom.", "The carriers' medians are weighted by the heat that each mode carries, and that of the free path needn't be the product of the other two. These medians follow whichever modes still carry the heat, so more scattering can raise them.", "Branches are counted from the lowest at each wavevector.", "The phonons' mesh has 315 wavevectors, and a listed mode's share of the heat is that of all its equivalent wavevectors together. The modes nearest Γ also stand for the longer waves that the mesh misses, so their shares, and those of the lowest frequencies, depend on the mesh.", "Tunnelling between branches is in the conductivity, and is left out of the shares of the heat and of the medians.", "The grains' walls are taken to scatter every phonon. The values by axis within one grain have the bulk crystal's tunnelling.", "An element's sites are numbered in the order in which the structure lists them.", "Wavevectors q are in the reciprocal axes of the conventional cell.", "The remaining notes are on the crystal's structure and ground state.", "The gap in r²SCAN is typically 20 to 30% too narrow, by our tests."], "structure": {"cell": {"a": 5.864, "b": 5.116, "c": 8.266}, "sites": [["La", "4c", 0.2436, 0.25, 0.0845], ["B", "4c", 0.0825, 0.25, 0.7395], ["O", "4c", 0.0958, 0.25, 0.5742], ["O", "8d", 0.0869, 0.0183, 0.8236]], "relaxed_in": "r²SCAN", "starting_structure": "a measured one from the Crystallography Open Database"}, "values": {"conductivity_W_per_m_K": 4.1, "conductivity_by_axis_W_per_m_K": {"a": 4.1, "b": 4.1, "c": 4.1}, "isotopically_pure_conductivity_W_per_m_K": 4.5, "conductivity_in_100_nm_grains_W_per_m_K": 3.2, "conductivity_by_axis_within_one_100_nm_grain_W_per_m_K": {"a": 2.9, "b": 3.3, "c": 3.2}, "frequency_below_which_heat_is_carried_in_100_nm_grains_cm-1": {"50%": 78, "90%": 227}, "percent_of_heat_by_the_lowest_three_branches_in_100_nm_grains": 56, "lattice_thermal_diffusivity_mm2_per_s": 1.8, "isochoric_heat_capacity_MJ_per_m3_K": 2.24, "heat_carriers": {"median_free_path_nm": 17, "median_speed_km_per_s": 2.9, "median_lifetime_ps": 5.7, "percent_of_heat_capacity_that_carries_half_the_heat": 1.3}, "frequency_below_which_heat_is_carried_cm-1": {"50%": 66, "90%": 212}, "percent_of_heat_by_frequency_cm-1": {"0 to 25": 4, "25 to 50": 30, "50 to 75": 22, "75 to 100": 13, "100 to 125": 9, "125 to 150": 6, "150 to 175": 3, "175 to 200": 2, "200 to 225": 3, "225 to 250": 3, "over 250": 5}, "percent_of_heat_by_branch": {"1": 22, "2": 21, "3": 22, "4": 2, "5": 4, "6": 2, "7 to 60": 26}, "modes_that_carry_the_most_heat": [{"branch": 3, "at": "q = (1/7, 0, 0)", "equivalent_wavevectors": 2, "frequency_cm-1": 40, "speed_km_per_s": 4.9, "lifetime_ps": 40, "percent_of_heat": 5.2}, {"branch": 3, "at": "q = (0, 0, 1/5)", "equivalent_wavevectors": 2, "frequency_cm-1": 46, "speed_km_per_s": 5.7, "lifetime_ps": 16, "percent_of_heat": 2.7}, {"branch": 1, "at": "q = (1/7, 1/9, 0)", "equivalent_wavevectors": 4, "frequency_cm-1": 34, "speed_km_per_s": 3.0, "lifetime_ps": 28, "percent_of_heat": 2.2}, {"branch": 2, "at": "q = (0, 1/9, 0)", "equivalent_wavevectors": 2, "frequency_cm-1": 25, "speed_km_per_s": 3.5, "lifetime_ps": 39, "percent_of_heat": 2.2}, {"branch": 3, "at": "q = (1/7, 0, 1/5)", "equivalent_wavevectors": 4, "frequency_cm-1": 66, "speed_km_per_s": 5.4, "lifetime_ps": 7.7, "percent_of_heat": 2.0}, {"branch": 3, "at": "q = (0, 1/9, 1/5)", "equivalent_wavevectors": 4, "frequency_cm-1": 67, "speed_km_per_s": 5.9, "lifetime_ps": 6.4, "percent_of_heat": 2.0}, {"branch": 3, "at": "q = (1/7, 1/9, 1/5)", "equivalent_wavevectors": 8, "frequency_cm-1": 78, "speed_km_per_s": 5.3, "lifetime_ps": 4.5, "percent_of_heat": 2.0}, {"branch": 1, "at": "q = (1/7, 0, 1/5)", "equivalent_wavevectors": 4, "frequency_cm-1": 27, "speed_km_per_s": 2.4, "lifetime_ps": 36, "percent_of_heat": 1.9}], "heat_capacity_weighted_anharmonic_linewidth_percent_of_frequency": 2.2, "cubic_forces_at_classical_thermal_displacements_percent_of_harmonic": 14, "four_phonon_percent_of_heat_carrying_phonons_scattering": 6, "tunnelling_percent_of_conductivity": 7}, "ground_state": {"method": "r²SCAN", "program": "dft", "energy_above_hull_meV_per_atom": 0, "magnetic_order": "none"}, "notes_on_the_results": {"notes": ["The conductivity would be 7% higher without four-phonon scattering, and 1% lower in the relaxation-time approximation.", "Our own correction for the longest sound waves, which phono3py's mesh samples poorly, gives 14% of the conductivity.", "Tunnelling isn't calculated again for the mean values without four-phonon scattering, with one isotope of each element and in grains, but is held at 0.30 W/(m K).", "By the fitted force constants, the lowest optical mode at Γ is 102 cm⁻¹, moving the atoms mostly along b, with 99% of its kinetic energy on La; and the lowest mode of the waves that double the cell, at q = (0, 0, 1/2), is 65 cm⁻¹, moving the atoms mostly along b, with 77% of its kinetic energy on La and 19% on O (14% on O2).", "A separate calculation of its harmonic spectrum, by frozen waves, found no imaginary mode at its own wavevectors."]}, "run_times": {"this_property": ["Drawing of randomly displaced supercells: 2 s on 4 vCPUs (AMD EPYC).", "r²SCAN single point, 70 runs: from 8 s (60 atoms, 6 k-points) to 31 s (100 atoms, 2×2×2 k-mesh) on 16 vCPUs (AMD EPYC), summing to 17 min.", "r²SCAN single point, 4 runs (80 atoms, 3 k-points): 25 to 27 s each on 4 vCPUs (AMD EPYC), summing to 1.7 min.", "r²SCAN DFPT permittivity and Born charges with their ground state (20 atoms, 36 k-points, further k-points of its own for the field's response): 15 s on 16 vCPUs (AMD EPYC).", "phono3py and FourPhonon, phonon Boltzmann transport with three-phonon scattering and randomly sampled four-phonon processes, after a fit of force constants to given forces (20 atoms, 315 three-phonon q-points): 5.5 min on 16 vCPUs (AMD EPYC).", "Together these used 6.3 vCPU-hours."]}}